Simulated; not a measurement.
{"formula": "Hf4Ga3Al", "space_group": "Pmm2", "property": "plasma frequency and Fermi velocity", "method": {"name": "r²SCAN", "program": "The DFT code and BoltzTraP2 26.3.1", "known_error": "In our tests on 28 metals, its plasma frequencies missed the measured ones by 13% in the median and were mostly too high, most of all in the magnets Fe and FeSn, at 1.7 and 2.6 times the measured."}, "notes": ["BoltzTraP2 interpolated the bands from 252 irreducible k-points. The sums over the Fermi surface are at 300 K, without spin–orbit coupling. The plasma frequency is Drude's, unscreened. All electrons are taken to have one mean free path λ, which isn't calculated. Correlations that make electrons heavier are left out."], "values": {"plasma_frequency_eV": 4.29, "rms_fermi_velocity_1e5_m_per_s": 5.27, "resistivity_times_mean_free_path_1e-16_ohm_m2": 14.4, "lowest_plasma_frequency_eV": 3.15, "highest_plasma_frequency_eV": 5.73, "resistivity_times_mean_free_path_along_best_axis_1e-16_ohm_m2": 7.66, "resistivity_times_mean_free_path_along_worst_axis_1e-16_ohm_m2": 28.7}, "structure": {"cell": {"a": 3.793, "b": 3.893, "c": 10.103}, "sites": [["Hf", "1a", 0, 0, 0], ["Hf", "1b", 0, 0.5, 0.4977], ["Hf", "1c", 0.5, 0, 0.7098], ["Hf", "1d", 0.5, 0.5, 0.2112], ["Ga", "1a", 0, 0, 0.2747], ["Ga", "1b", 0, 0.5, 0.7721], ["Ga", "1c", 0.5, 0, 0.4363], ["Al", "1d", 0.5, 0.5, 0.9329]], "relaxed_in": "r²SCAN", "starting_structure": "a calculated one from the Alexandria database"}, "ground_state": {"method": "r²SCAN", "program": "dft", "energy_above_hull_meV_per_atom": 22, "magnetic_order": "none"}, "notes_on_the_results": {"notes": ["The plasma frequency is 5.73 eV along a, 3.52 along c and 3.15 along b, with a root mean square of 4.29. On their own k-mesh, these sums have 0.47 states per eV and atom at the Fermi level.", "The resistivity times λ is 7.66 × 10⁻¹⁶ Ω m² along a, 23.3 along c and 28.7 along b, with a harmonic mean of 14.4."]}, "run_times": {"this_property": ["r²SCAN single point with band energies (8 atoms, 288 k-points, bands at 100 k-points): 32 s on 4 vCPUs (AMD EPYC).", "r²SCAN single point with band energies, 2 runs (8 atoms, 288 k-points): 20 s (bands at 252 k-points) and 25 s (bands at 320 k-points) on 16 vCPUs (AMD EPYC).", "BoltzTraP2, band interpolation and Boltzmann transport, 2 runs (8 atoms, 6 bands): 3 s (100 irreducible k-points) and 4 s (252 irreducible k-points) on 4 vCPUs (Intel Xeon).", "Together these used 15 vCPU-minutes."]}}